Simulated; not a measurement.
{"formula": "Gd3NbO7", "space_group": "P-1", "property": "effective masses", "method": {"name": "r²SCAN without spin–orbit coupling or phonons, as the bare bands' conductivity masses, averaged over each edge's carriers at 300 K", "program": "The DFT code and BoltzTraP2 26.3.1", "known_error": "We have no test on magnets or on bands as narrow as its holes', whose masses depend strongly on the functional, and whose real carriers often hop as small polarons."}, "notes": ["A carrier's mass is the harmonic mean over directions.", "The distance to the next band is the least at one k-point, among the states within 0.1 eV of the edge.", "A density-of-states mass is that of one band with both spins which would hold as many carriers.", "Spin–orbit coupling on its heavy atoms can change the masses markedly.", "The moments are held in their order, which a real crystal may have lost at 300 K. Another order, even of nearly the same energy, can halve or double a heavy mass.", "Values are capped at 50 mₑ. A heavier mass is only rough, and the interpolation's noise can make it far too light.", "Coordinates of k are in the reciprocal axes of the conventional cell.", "The remaining notes are on the crystal's structure and ground state.", "In a wide-gap oxide of Ti, V, Nb, Ta, Mo or W, the gap in r²SCAN is typically 0 to 15% below the measured edge of absorption, by our tests.", "r²SCAN can choose the wrong magnetic order, or give one to a crystal that really has none."], "caution": "The crystal's structure or ground state is in some doubt; see the notes after the results.", "values": {"electron_mass_mₑ": 2.1, "electron_masses_by_direction_mₑ": {"at 2° from c": 0.94, "at 7° from the normal to the ac plane": 2.7, "normal to the bc plane": "over 50"}, "electron_density_of_states_mass_mₑ": 3.7, "effective_density_of_conduction_states_at_300_K_per_cm3": 1.8e+20, "conduction_bottom_at": "zone-boundary point k = (0.5, 0, 0)", "distance_to_the_next_conduction_band_of_its_spin_eV": 0.08, "distance_to_the_conduction_bottom_of_the_other_spin_eV": 0.0, "hole_mass_mₑ": 4.0, "hole_masses_by_direction_mₑ": {"at 10° from b": 1.9, "at 10° from c": 7.4, "at 8° from the normal to the bc plane": 13}, "hole_density_of_states_mass_mₑ": 2.7, "effective_density_of_valence_states_at_300_K_per_cm3": 1.1e+20, "valence_top_at": "Γ", "distance_to_the_next_valence_band_of_its_spin_eV": 0.05, "distance_to_the_valence_top_of_the_other_spin_eV": 0.13}, "structure": {"cell": {"a": 6.41, "b": 6.522, "c": 7.625, "alpha": 73.17, "beta": 89.82, "gamma": 82.61}, "sites": [["Gd", "2i", 0.2613, 0.4645, 0.383], ["Gd", "2i", 0.2609, 0.4597, 0.8898], ["Gd", "2i", 0.4537, 0.9931, 0.7502], ["Nb", "1a", 0, 0, 0], ["Nb", "1b", 0, 0, 0.5], ["O", "2i", 0.0767, 0.6727, 0.1015], ["O", "2i", 0.0788, 0.6796, 0.5567], ["O", "2i", 0.0811, 0.9644, 0.7598], ["O", "2i", 0.2879, 0.0689, 0.0158], ["O", "2i", 0.2889, 0.0699, 0.4504], ["O", "2i", 0.4421, 0.3496, 0.6645], ["O", "2i", 0.4575, 0.3623, 0.1587]], "relaxed_in": "r²SCAN", "starting_structure": "a calculated one from the Alexandria database"}, "ground_state": {"method": "r²SCAN", "program": "dft", "energy_above_hull_meV_per_atom": 0, "magnetic_order": "ferrimagnetic", "kind_of_order_is_decided_in_this_method": false}, "notes_on_the_results": {"notes": ["Electrons, whose edge lies at the zone-boundary point k = (0.5, 0, 0): 0.94 mₑ at 2° from c, 2.74 at 7° from the normal to the ac plane and 79 normal to the bc plane, with a harmonic mean of 2.08. Their density-of-states mass, that of one band with both spins which would hold as many carriers as all their valleys do, is 3.69 mₑ. At the edge's own wavevector, the next band of its spin lies 0.42 eV higher. Among the states within 0.1 eV of the edge, that vertical distance falls to about 0.08 eV. The other spin's edge lies at about the same level.", "The remaining notes are on the crystal's structure and ground state.", "The magnetic order is undecided, since the lowest states are too close to rank with confidence. Its opposed Gd moments are equal, as in an antiferromagnet, and it counts as ferrimagnetic only because no symmetry relates their sites.", "The gap depends on the order: in r²SCAN and on the same k-points, another state, with a net moment of 7.0 μB per formula unit, has a gap that is 0.06 eV narrower."]}, "run_times": {"this_property": ["r²SCAN single point with band energies, 5 runs (22 atoms, 144 k-points, spin-polarised): from 95 s (bands at 99 k-points) to 2.7 min (bands at 320 k-points) on 16 vCPUs (AMD EPYC), summing to 12 min.", "BoltzTraP2, band interpolation and Boltzmann transport (22 atoms, 13 bands, 619 irreducible k-points): 15 s on 4 vCPUs (AMD EPYC).", "Together these used 3.1 vCPU-hours."]}}